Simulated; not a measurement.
{"formula": "LiAgI2", "space_group": "P3m1", "property": "Bader charges", "method": {"name": "r²SCAN+rVV10, with Bader's analysis of the density", "program": "our DFT code", "known_error": "In our tests on over 100 crystals, our DFT code's and VASP's mean charges of an element differed by 0.01 e in the median, and by about 0.3 e at most, in perchlorates, where our DFT code's match a calculation with all the electrons."}, "notes": ["Sites are numbered by element in the order of the structure's list, and are given only where an element's atoms differ by 0.05 e or more.", "A Bader charge is not an oxidation state: in a salt it's usually smaller, and in an alloy it also counts how the atoms share the space.", "Our own script averages the atoms' charges, and gives any maximum of the density on a bond between two like atoms of a non-metal or metalloid to those atoms.", "The values leave out spin–orbit coupling.", "The remaining notes are on the crystal's structure and ground state.", "r²SCAN+rVV10 puts Cu's and Ag's filled d levels too high, so such a compound's gap is typically 1 to 2 eV too narrow, and can close.", "With spin–orbit coupling a gap in r²SCAN+rVV10 is usually too narrow, so it needn't be nearer the real one than the gap without."], "structure": {"cell": {"a": 4.559, "c": 7.412}, "sites": [["Li", "1a", 0, 0, 0], ["Ag", "1b", "1/3", "2/3", 0.4886], ["I", "1a", 0, 0, 0.6278], ["I", "1b", "1/3", "2/3", 0.1089]], "relaxed_in": "r²SCAN+rVV10", "starting_structure": "a calculated one, made by putting other elements into a structure from the Materials Project or the Crystallography Open Database and relaxing it with the learned potential PET-OMat"}, "values": {"mean_charges_e": {"Li": 0.89, "Ag": 0.34, "I": -0.61}, "charges_of_unlike_sites_e": {"I1": -0.48, "I2": -0.75}, "mean_basin_volumes_Å3": {"Li": 4.1, "Ag": 25.1, "I": 51.4}}, "ground_state": {"method": "r²SCAN+rVV10", "program": "our DFT code", "energy_above_hull_meV_per_atom": 15, "magnetic_order": "none"}, "run_times": {"this_property": ["Our DFT code, r²SCAN+rVV10 single point with Bader charges (4 atoms, 320 k-points): 23 s on 4 vCPUs (Intel Xeon)."]}}